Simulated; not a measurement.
{"formula": "SrPd6Cu6", "space_group": "Immm", "property": "plasma frequency and Fermi velocity", "method": {"name": "r²SCAN", "program": "The DFT code and BoltzTraP2 26.3.1", "known_error": "In our tests on 28 metals, its plasma frequencies missed the measured ones by 13% in the median and were mostly too high, most of all in the magnets Fe and FeSn, at 1.7 and 2.6 times the measured."}, "notes": ["BoltzTraP2 interpolated the bands from 9428 irreducible k-points. The sums over the Fermi surface are at 300 K, without spin–orbit coupling. The plasma frequency is Drude's, unscreened. All electrons are taken to have one mean free path λ, which isn't calculated. Correlations that make electrons heavier are left out."], "structure": {"cell": {"a": 4.953, "b": 8.673, "c": 8.835}, "sites": [["Sr", "2a", 0, 0, 0], ["Pd", "4g", 0, 0.3479, 0], ["Pd", "4h", 0, 0.297, 0.5], ["Pd", "4i", 0, 0, 0.3494], ["Cu", "4j", 0.5, 0, 0.2363], ["Cu", "8k", 0.25, 0.25, 0.25]], "relaxed_in": "r²SCAN", "starting_structure": "a calculated one from the Alexandria database"}, "values": {"plasma_frequency_eV": 4.08, "rms_fermi_velocity_1e5_m_per_s": 5.48, "resistivity_times_mean_free_path_1e-16_ohm_m2": 17.6, "lowest_plasma_frequency_eV": 3.93, "highest_plasma_frequency_eV": 4.31, "resistivity_times_mean_free_path_along_best_axis_1e-16_ohm_m2": 16.0, "resistivity_times_mean_free_path_along_worst_axis_1e-16_ohm_m2": 19.2}, "ground_state": {"method": "r²SCAN", "program": "dft", "energy_above_hull_meV_per_atom": 13, "magnetic_order": "none"}, "notes_on_the_results": {"notes": ["The plasma frequency is 4.31 eV along a, 3.97 along b and 3.93 along c, with a root mean square of 4.08. On their own k-mesh, these sums have 0.31 states per eV and atom at the Fermi level.", "The resistivity times λ is 16.0 × 10⁻¹⁶ Ω m² along a, 17.8 along b and 19.2 along c, with a harmonic mean of 17.6."]}, "run_times": {"this_property": ["r²SCAN single point with band energies, 29 runs (13 atoms, 256 k-points): from 10 s (bands at 72 k-points) to 92 s (bands at 673 k-points) on 16 vCPUs, summing to 14 min.", "BoltzTraP2, band interpolation and Boltzmann transport, 4 runs (13 atoms, 5 bands): from 6 s (72 irreducible k-points) to 11 s (1,245 irreducible k-points) on 4 vCPUs (Intel Xeon), summing to 32 s.", "BoltzTraP2, band interpolation and Boltzmann transport, 2 runs (13 atoms, 5 bands): 60 s (3,357 irreducible k-points) and 8.4 min (9,428 irreducible k-points) on 32 vCPUs (AMD EPYC).", "Together these used 8.8 vCPU-hours."]}}